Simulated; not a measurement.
{"material": "amorphous SiO₂/largely crystalline HfO₂ with an oxide layer of 75% V and 25% Tc", "family": "dipole layers between amorphous silica and largely crystalline hafnia", "design": {"dopant": "Tc", "codopant": "V", "share": 75}, "added_cations_1e14_per_cm2": {"Tc": 1.81, "V": 5.44}, "method": "Learned potentials made this structure. NEP89 quenched the two films, and PET-MAD relaxed them, and then, with every mass set to 25 u, melted the middle of the stack at 5000 K, held it at 3200 K for 4.5 ps, cooled it to 1400 K in 9 ps and then to 100 K, and relaxed it. r²SCAN at 500 eV (PAW, Γ point, dipole correction) then relaxed it for up to 12 steps, towards 0.12 eV/Å. Atoms tagged 0 stayed where the potentials put them, and those tagged 2 moved as one body. The undoped stacks' and crystalline oxides' values were calculated beforehand in the DFT code, with the same PAW files. A threshold shift is the vacuum step of a blank, which is the same stack with a layer of HfO₂, less this stack's. In trials with Tc alone, no chain of bonds joined the silica to the hafnia in 8 of 11 cells. The shift of such a cell is that of two separate faces with the oxide between them, and not of a bonded gate stack.", "check_against_measurements": "This method missed its check: for six elements, differences between mean shifts were 0.32 V off, where 0.25 was allowed and predicting no change gives 0.44. That supports a large change's direction, and not its size. The other quantities are unchecked. No measured shift was compared for Tc. No measured shift was compared for V.", "limits": "There is no silicon channel, gate metal or fixed charge, and the layer was put at the interface by hand. The potentials have no explicit long-range electrostatics. PET-MAD's energies favour large dipoles more than r²SCAN's do, so it probably exaggerates differences between layers. The slab's free faces can set its gap. The melt's height is fixed by an assumed volume for each oxide, which the added thickness mostly repeats.", "note": "This is one small glass. Its step scatters from glass to glass by 0.6 to 1.2 V, depending on the layer, so only the mean of many is a prediction. A state's shares are as the DFT code divides it among the atoms, and another division would give other shares.", "zero_of_the_shifts": "The blank only adds HfO₂ to HfO₂, which should shift nothing, yet its vacuum step lies 0.26 ± 0.05 V from that of the stack with no layer, for an unknown cause. So the zero of these shifts is unsure by about that much, and those from the blank were mostly more negative than the measured ones. This layer's mean shift is negative from the blank and positive from the stack with no layer, so the calculation doesn't show which way it moves a threshold.", "r2SCAN": {"vacuum_step_hafnia_less_silica_eV": -2.11, "slab_gap_eV": 1.149, "highest_filled_state_shares": {"Si": 0.0, "O": 0.94, "Hf": 0.05, "Tc": 0.0, "V": 0.01}, "lowest_empty_state_shares": {"Si": 0.01, "O": 0.46, "Hf": 0.02, "Tc": 0.5, "V": 0.0}, "threshold_shift_V": 0.602, "largest_force_left_eV_per_angstrom": 0.064, "dopants": {"Tc": {"effective_coordination_number": 4.23, "oxygen_bond_angstrom": 1.747, "share_of_its_oxygens_on_Si": 0.22, "share_of_its_oxygens_on_Hf": 0.56}, "V": {"effective_coordination_number": 3.75, "oxygen_bond_angstrom": 1.714, "share_of_its_oxygens_on_Si": 0.18, "share_of_its_oxygens_on_Hf": 0.55}}, "Si_O_Si_bridges": 42, "oxygens_on_one_Si": 12, "O_O_bonds": 0}, "structure_from_the_learned_potentials": {"cell_angstrom": [10.5, 10.5, 31.0], "elements": "Si O O O O O O Si O Si O O Si O Si Si O O O O O O O Si O Si Si Si O Si O O Si O Si O O O Si Si O O O O O O Si Si O O O O O O Si Si O O O O O Si Si O O O O Si O Si O Si O Hf Hf O Hf Hf Hf O O Hf Hf O O Hf Hf O Hf O O O O O O O Hf O Hf Hf O O O Hf O O O O O O Hf O O Hf O O O Hf O O O Hf O O O Hf O Hf O O O O O O O Hf Hf O Hf Hf O O O O Tc O O O O O O V O O O V Tc O V O O O O O V O O V O V O O O O", "tags": "000101010101000101100110101010011100000101101001111000110010110010111110122221212221221211212122211112212211221111111222222112211121212112212111111111111111111111111111111111", "positions_angstrom": [[4.192, 7.309, 6.447], [10.113, 2.678, 7.123], [5.676, 0.878, 5.325], [4.559, 4.473, 12.283], [7.445, 2.252, 6.831], [4.154, 7.157, 12.268], [2.158, 2.069, 6.602], [5.342, 8.254, 11.923], [2.629, 6.923, 6.22], [1.392, 3.005, 17.369], [1.363, 6.406, 8.548], [2.576, 5.345, 10.817], [7.486, 5.762, 8.782], [6.693, 7.176, 8.669], [5.198, 10.013, 6.144], [8.274, 0.335, 9.981], [8.448, 8.192, 6.581], [7.754, 5.644, 10.378], [9.188, 7.776, 11.612], [10.499, 6.681, 6.18], [5.989, 3.708, 5.458], [3.483, 2.73, 10.718], [1.117, 7.333, 10.955], [3.377, 1.341, 7.398], [0.866, 9.473, 12.116], [1.363, 6.176, 6.92], [0.298, 0.449, 11.799], [5.959, 2.256, 6.208], [5.468, 9.697, 12.649], [1.162, 3.162, 7.284], [6.44, 9.789, 7.166], [6.819, 5.066, 15.255], [1.266, 5.985, 10.113], [9.425, 0.14, 11.057], [8.837, 1.728, 7.428], [5.156, 6.067, 6.088], [8.263, 9.516, 8.984], [6.666, 4.734, 7.828], [5.213, 7.354, 9.286], [0.187, 7.249, 15.202], [4.788, 8.552, 5.541], [5.307, 1.879, 12.449], [4.901, 5.972, 10.064], [4.737, 2.256, 7.308], [6.914, 0.512, 10.851], [1.644, 3.34, 8.839], [6.424, 5.077, 6.234], [6.309, 0.606, 12.373], [7.48, 0.778, 13.506], [2.888, 2.623, 13.269], [9.428, 6.132, 15.526], [8.926, 6.031, 8.098], [8.643, 1.626, 9.036], [3.774, 10.405, 6.814], [4.072, 2.902, 12.224], [8.025, 6.635, 11.694], [4.245, 7.67, 8.045], [7.83, 5.786, 5.733], [5.162, 8.574, 10.335], [1.404, 4.589, 6.597], [0.403, 7.332, 13.601], [0.237, 7.991, 12.114], [8.938, 6.659, 6.588], [8.978, 0.225, 6.816], [0.192, 1.092, 13.26], [2.813, 1.052, 8.895], [10.489, 5.016, 10.382], [2.233, 2.183, 9.884], [1.173, 1.464, 10.865], [4.022, 5.737, 11.423], [6.703, 7.399, 12.168], [8.029, 9.513, 7.374], [1.869, 10.246, 16.997], [9.573, 1.597, 25.248], [4.325, 9.43, 24.147], [0.826, 7.991, 25.671], [6.074, 1.595, 25.248], [7.153, 3.296, 19.275], [9.573, 6.846, 25.247], [9.542, 8.085, 20.917], [2.575, 8.314, 23.854], [7.823, 9.433, 24.15], [2.574, 6.843, 25.244], [4.318, 4.475, 22.121], [0.821, 5.551, 25.613], [0.824, 4.18, 24.145], [9.899, 5.878, 21.464], [7.819, 5.553, 25.62], [2.765, 0.518, 21.585], [0.338, 6.119, 19.704], [7.825, 2.745, 25.674], [2.547, 9.876, 19.878], [6.074, 3.066, 23.859], [3.623, 5.485, 17.749], [7.825, 7.994, 25.675], [4.323, 7.992, 25.673], [7.822, 4.183, 24.148], [0.79, 4.498, 22.014], [1.011, 8.225, 20.32], [5.992, 0.646, 21.536], [7.578, 9.79, 22.073], [2.574, 3.063, 23.853], [4.322, 2.742, 25.673], [1.054, 2.687, 13.954], [7.819, 0.304, 25.623], [9.562, 0.344, 23.663], [8.017, 4.611, 17.713], [1.407, 6.696, 16.076], [0.826, 2.742, 25.672], [2.569, 0.339, 23.662], [10.353, 9.873, 17.265], [10.147, 8.648, 15.765], [9.398, 1.553, 21.345], [2.625, 5.656, 21.567], [0.546, 4.327, 12.975], [0.446, 1.822, 18.091], [10.194, 0.07, 19.612], [0.824, 9.43, 24.146], [9.573, 8.318, 23.859], [6.069, 0.343, 23.663], [0.821, 0.301, 25.615], [4.324, 4.181, 24.146], [2.57, 5.589, 23.661], [6.905, 2.251, 20.906], [4.253, 6.948, 21.79], [6.074, 6.843, 25.247], [6.068, 5.592, 23.661], [4.572, 8.23, 20.23], [0.853, 4.473, 17.683], [2.965, 4.401, 19.957], [4.324, 0.3, 25.618], [6.166, 7.18, 20.186], [6.075, 8.316, 23.859], [2.721, 7.102, 19.838], [9.562, 5.593, 23.662], [5.91, 5.656, 21.472], [9.434, 10.0, 21.535], [9.574, 3.067, 23.859], [2.574, 1.594, 25.245], [1.613, 6.273, 18.033], [4.324, 5.55, 25.617], [0.714, 8.234, 18.301], [7.924, 5.103, 21.585], [1.109, 7.036, 21.983], [10.416, 1.96, 19.944], [7.186, 7.114, 16.932], [9.228, 0.61, 15.994], [1.472, 2.07, 20.684], [4.267, 1.672, 21.439], [1.392, 2.617, 15.839], [8.563, 5.501, 12.715], [5.512, 1.635, 16.696], [5.618, 4.54, 19.743], [6.986, 2.196, 15.834], [7.647, 1.382, 18.538], [3.135, 10.018, 18.126], [7.882, 5.713, 16.356], [9.265, 2.87, 14.58], [9.729, 4.413, 11.88], [4.42, 1.768, 15.587], [6.243, 10.382, 16.856], [4.321, 9.629, 21.895], [5.529, 2.989, 17.936], [0.94, 9.758, 21.969], [8.331, 1.565, 14.907], [4.224, 0.743, 18.017], [4.037, 8.593, 18.131], [3.991, 4.138, 18.659], [8.446, 9.347, 18.145], [7.091, 10.294, 18.336], [2.926, 2.906, 17.939], [9.399, 3.352, 19.613], [9.094, 2.985, 11.621], [6.024, 9.978, 19.788]]}, "structure_after_r2SCAN": {"cell_angstrom": [10.5, 10.5, 31.0], "elements": "Si O O O O O O Si O Si O O Si O Si Si O O O O O O O Si O Si Si Si O Si O O Si O Si O O O Si Si O O O O O O Si Si O O O O O O Si Si O O O O O Si Si O O O O Si O Si O Si O Hf Hf O Hf Hf Hf O O Hf Hf O O Hf Hf O Hf O O O O O O O Hf O Hf Hf O O O Hf O O O O O O Hf O O Hf O O O Hf O O O Hf O O O Hf O Hf O O O O O O O Hf Hf O Hf Hf O O O O Tc O O O O O O V O O O V Tc O V O O O O O V O O V O V O O O O", "tags": "000101010101000101100110101010011100000101101001111000110010110010111110122221212221221211212122211112212211221111111222222112211121212112212111111111111111111111111111111111", "positions_angstrom": [[4.192, 7.309, 6.447], [10.113, 2.678, 7.123], [5.676, 0.878, 5.325], [4.515, 4.49, 12.296], [7.445, 2.252, 6.831], [4.129, 7.18, 12.278], [2.158, 2.069, 6.602], [5.316, 8.27, 11.916], [2.629, 6.923, 6.22], [1.247, 3.264, 17.345], [1.363, 6.406, 8.548], [2.541, 5.383, 10.842], [7.486, 5.762, 8.782], [6.693, 7.176, 8.669], [5.198, 10.013, 6.144], [8.254, 0.341, 9.969], [8.448, 8.192, 6.581], [7.749, 5.652, 10.384], [9.147, 7.817, 11.599], [10.499, 6.681, 6.18], [5.989, 3.708, 5.458], [3.449, 2.757, 10.708], [1.072, 7.374, 10.914], [3.377, 1.341, 7.398], [0.839, 9.507, 12.117], [1.363, 6.176, 6.92], [0.263, 0.479, 11.797], [5.959, 2.256, 6.208], [5.443, 9.716, 12.641], [1.162, 3.162, 7.284], [6.44, 9.789, 7.166], [6.727, 5.167, 15.003], [1.242, 6.004, 10.106], [9.378, 0.166, 11.08], [8.837, 1.728, 7.428], [5.156, 6.067, 6.088], [8.263, 9.516, 8.984], [6.666, 4.734, 7.828], [5.213, 7.354, 9.286], [0.085, 7.312, 15.136], [4.788, 8.552, 5.541], [5.24, 1.888, 12.428], [4.887, 5.984, 10.084], [4.737, 2.256, 7.308], [6.878, 0.53, 10.822], [1.644, 3.34, 8.839], [6.424, 5.077, 6.234], [6.247, 0.63, 12.322], [7.407, 0.853, 13.467], [2.817, 2.653, 13.243], [9.358, 6.151, 15.429], [8.926, 6.031, 8.098], [8.643, 1.626, 9.036], [3.774, 10.405, 6.814], [4.018, 2.928, 12.211], [7.999, 6.663, 11.68], [4.245, 7.67, 8.045], [7.83, 5.786, 5.733], [5.154, 8.581, 10.33], [1.404, 4.589, 6.597], [0.373, 7.364, 13.557], [0.201, 8.032, 12.071], [8.938, 6.659, 6.588], [8.978, 0.225, 6.816], [0.15, 1.134, 13.257], [2.813, 1.052, 8.895], [10.463, 5.035, 10.371], [2.216, 2.18, 9.872], [1.148, 1.471, 10.855], [3.994, 5.761, 11.433], [6.678, 7.418, 12.169], [8.029, 9.513, 7.374], [1.604, 10.458, 16.91], [9.371, 2.05, 25.192], [4.124, 9.883, 24.09], [0.625, 8.444, 25.615], [5.872, 2.048, 25.192], [6.935, 3.562, 19.126], [9.371, 7.299, 25.19], [9.338, 8.38, 20.844], [2.373, 8.767, 23.798], [7.621, 9.886, 24.094], [2.373, 7.296, 25.188], [4.112, 4.861, 22.045], [0.619, 6.004, 25.557], [0.622, 4.633, 24.089], [9.694, 6.249, 21.428], [7.617, 6.006, 25.564], [2.544, 0.891, 21.506], [0.185, 6.408, 19.691], [7.624, 3.198, 25.618], [2.355, 10.224, 19.793], [5.873, 3.519, 23.802], [3.504, 5.711, 17.646], [7.624, 8.448, 25.618], [4.122, 8.444, 25.616], [7.621, 4.636, 24.092], [0.607, 4.888, 21.98], [0.825, 8.562, 20.239], [5.77, 1.01, 21.471], [7.364, 10.164, 22.011], [2.373, 3.516, 23.797], [4.12, 3.195, 25.616], [0.992, 2.75, 13.915], [7.618, 0.757, 25.566], [9.36, 0.797, 23.607], [7.767, 4.87, 17.58], [1.287, 6.859, 16.082], [0.625, 3.195, 25.616], [2.368, 0.792, 23.606], [10.116, 9.927, 17.137], [9.937, 8.688, 15.666], [9.097, 1.806, 21.173], [2.419, 6.033, 21.513], [0.51, 4.378, 12.938], [0.258, 2.086, 18.07], [10.011, 0.291, 19.552], [0.623, 9.883, 24.09], [9.371, 8.771, 23.802], [5.868, 0.796, 23.606], [0.619, 0.754, 25.559], [4.122, 4.634, 24.089], [2.369, 6.042, 23.605], [6.703, 2.589, 20.805], [4.077, 7.336, 21.739], [5.873, 7.296, 25.191], [5.866, 6.045, 23.604], [4.38, 8.578, 20.178], [0.667, 4.704, 17.69], [2.738, 4.805, 19.861], [4.123, 0.753, 25.562], [5.944, 7.489, 20.067], [5.874, 8.769, 23.803], [2.541, 7.442, 19.796], [9.36, 6.046, 23.605], [5.711, 6.002, 21.401], [9.229, 10.268, 21.478], [9.372, 3.52, 23.802], [2.373, 2.047, 25.189], [1.481, 6.484, 18.048], [4.122, 6.002, 25.561], [0.535, 8.423, 18.232], [7.715, 5.463, 21.612], [0.918, 7.429, 21.924], [10.143, 2.235, 19.825], [7.063, 7.344, 16.53], [9.063, 0.731, 15.951], [1.162, 2.419, 20.634], [4.042, 2.028, 21.265], [1.265, 2.867, 15.825], [8.535, 5.54, 12.714], [5.323, 1.866, 16.607], [5.429, 4.823, 19.661], [6.846, 2.352, 15.772], [7.537, 1.624, 18.493], [2.9, 10.283, 18.018], [7.724, 5.869, 16.131], [9.153, 2.961, 14.506], [9.675, 4.444, 11.851], [4.27, 2.018, 15.467], [6.073, 10.612, 16.825], [4.107, 10.029, 21.846], [5.334, 3.221, 17.848], [0.736, 10.126, 21.913], [8.183, 1.694, 14.845], [4.005, 0.988, 17.841], [3.793, 8.859, 18.057], [3.817, 4.416, 18.631], [8.228, 9.521, 18.108], [6.923, 10.543, 18.289], [2.74, 3.137, 17.985], [9.214, 3.685, 19.545], [9.06, 3.004, 11.609], [5.814, 10.312, 19.73]]}, "run_times": ["melt and quench of 2 cells with the learned potential PET-MAD, 64 runs (174 atoms): 2,580 to 5,944 s each on 4 vCPUs (AMD EPYC, Intel Xeon).", "r²SCAN relaxation, 127 runs (174 atoms): 127 to 1,290 s each on 16 vCPUs (AMD EPYC, Intel Xeon).", "HSE06 single point, 4 runs (174 atoms): 1,443 to 2,003 s each on 16 vCPUs (Intel Xeon)."]}